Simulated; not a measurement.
{"title": "AlCH₃(g) + NH₂* → NH(AlH(CH₃))*, at a surface In atom on otherwise H-covered InN(0001)", "sort": "insertion in a surface bond", "process": "epitaxy on InN from the vapour, or its doping, pretreatment or contamination", "equation": "AlCH₃(g) + NH₂* → NH(AlH(CH₃))*", "surface": "H-covered InN(0001): the face that ends in In. Three top atoms in four bear H, except at the reacting site. The site is two neighbouring top atoms (In and In), of which the first bears NH₂ and the second H. The step takes place at the first of those two atoms. In the equation, * marks a group on the surface.", "molecules": ["monomethylaluminium"], "series": [{"series": "insertion in a surface bond, as the crystal changes (reaction: AlCH₃(g) + NH₂* → NH(AlH(CH₃))*; face: (0001); cover of the other sites: H; other atom's group: H)", "what_changes": "the crystal", "here": "InN, at a surface In atom, with one top atom in four uncovered"}, {"series": "insertion in a surface bond, as the reaction changes (crystal: InN; face: (0001); cover of the other sites: H; other atom's group: H; at a surface In atom, with one top atom in four uncovered)", "what_changes": "the reaction", "here": "AlCH₃(g) + NH₂* → NH(AlH(CH₃))*"}], "method": {"slab": "The slab has 8 atomic layers, and was built at the bulk's r²SCAN+rVV10 lattice constants. Its lowest two layers are held, as is the underside's ending of H on three dangling bonds in four and BF₃ on the fourth. The top's reconstruction and cover were chosen, and weren't tested against others. For this record DFT relaxed all but the 45 held atoms of the slab's 128 (In₄₈B₃N₄₉H₁₉F₉), in a periodic cell of 12.25 by 12.25 Å at 120° (1.30 nm²) that is 30 Å high.", "dft": "Plane-wave PAW DFT in our DFT code, with a cutoff of 570 eV (around which the plane waves fade out), a 2×2 mesh of k-points shifted from Γ by 0.5 and 0.5 of a step, Gaussian smearing of 0.02 eV and a dipole correction. Each gas is one molecule in a box, at the same cutoff. Structures were converged on r²SCAN+rVV10's own forces, to 0.03 eV/Å unless a doubt says otherwise, by our optimiser, in which a learned potential only chooses the next point. Each energy is then a single point with a search for lower electronic states, magnetic ones included. The values in HSE06-D3(BJ), rev-vdW-DF2 and RPBE are such single points on r²SCAN+rVV10's structures, and not those methods' own minima or saddles. RPBE has no dispersion term, so can put a state that dispersion binds, as it does a large adsorbed molecule, far too high.", "search": "Paths were searched with the potential PET-MAD (PET-MAD-S 1.6, learned from r²SCAN without spin), with D3(BJ) added. From 2 choices of reacting atoms it relaxed 112 poses with the bonds half made, tried to climb from 16 of them to saddles, and drove the bonds from 10 other starts, and found 5 paths, repeats included. 2 of the lowest paths were then tried in DFT. The record gives one that runs downhill from the gas if there is one, and otherwise the lowest, preferring those without side reactions. Each saddle has a negative curvature in DFT, and was followed down on both sides. A lower path, or another reaction altogether, may exist. Any barrier between the gas and the path's start wasn't searched for in DFT.", "zero_point_terms": "They are harmonic, from the vibrations of 10 atoms at and around the reacting bonds, with all the others held. Each is for r²SCAN+rVV10's own states, and needn't suit a method whose value is between others.", "warnings": "The optimiser's points go through the program's interface for dynamics, which can warn of a trajectory's energy whenever the search jumps to an unrelated structure. A real change of electronic state at a given structure shows against its single point, and is then listed as a doubt."}, "known_errors": ["This sort of step hasn't been checked against measurements. Where 17 of our saddles' energies from the gas were set against experiments, mostly for small molecules on silicon and metals, r²SCAN+rVV10 was off by 0.38 eV on average (70% of their mean size), and too low in 16. On the same structures the error was 0.30 eV (55%) in rev-vdW-DF2, 0.28 eV (51%) in RPBE.", "In 94 random steps of this kind, a second search with two to four times the tries found a path more than 0.1 eV lower, or one with no barrier, in 6, where barriers averaged 1.0 eV. Six slower ones hadn't ended, and neither search can find a mechanism that wasn't among its routes.", "On our structures, mostly of non-metals, VASP's single points repeated 133 of r²SCAN+rVV10's barriers to 0.008 eV on average (1% of their mean size), and 159 reaction energies to 0.012 eV (1%). A finer k-mesh moved such values by under 0.01 eV on average (under 1%), and by 0.17 eV at most.", "Energies are electronic ones, extrapolated to no smearing, with no zero-point, thermal or entropy terms and no spin–orbit coupling. They hold for this slab and coverage, and the slab's size wasn't varied for this case."], "doubts": ["Some of these results are doubtful; see the notes after them."], "reacting_bonds": {"site_and_mechanism": "the Al atom enters the N–H bond", "bonds_to_form": ["Al129–N126", "Al129–H128"], "bonds_to_break": ["N126–H128"]}, "outcome": "Two saddles were found on the path.", "values": [{"quantity": "barrier", "definition": "The energy of saddle 1 less that of the path's start. The barrier leaves out saddle 2, since intermediate 1 already has the bonding of the path's end, but for which of some like atoms is which.", "eV": {"r²SCAN+rVV10": 1.48, "HSE06-D3(BJ)": 1.55, "rev-vdW-DF2": 1.42, "RPBE": 1.42}, "agreement": "The slab's 3 methods with dispersion span 0.13 eV, or 9% of r²SCAN+rVV10's value.", "zero_point_term_to_add_eV": {"r²SCAN+rVV10": -0.22}}, {"quantity": "saddle's energy from the gas", "definition": "The energy of saddle 1 less that of the reactants apart. It's negative where the saddle lies below the gas's level.", "eV": {"r²SCAN+rVV10": -2.38, "HSE06-D3(BJ)": -2.18, "rev-vdW-DF2": -2.06, "RPBE": -1.57}, "agreement": "The slab's 3 methods with dispersion agree on the sign, and span 0.32 eV, or 13% of r²SCAN+rVV10's value. RPBE, without dispersion, has the same sign as r²SCAN+rVV10.", "zero_point_term_to_add_eV": {"r²SCAN+rVV10": -0.08}}, {"quantity": "reverse barrier", "definition": "The energy of saddle 1 less that of intermediate 1. It's the largest such rise on the way back from the path's end.", "eV": {"r²SCAN+rVV10": 0.81, "HSE06-D3(BJ)": 0.94, "rev-vdW-DF2": 0.65, "RPBE": 0.74}, "agreement": "The slab's 3 methods with dispersion span 0.29 eV, or 36% of r²SCAN+rVV10's value.", "zero_point_term_to_add_eV": {"r²SCAN+rVV10": -0.02}}, {"quantity": "adsorption energy, with the surface already a radical", "definition": "The energy of the path's start less that of the reactants apart. In that state the surface already has unpaired spins, so the gas isn't merely adsorbed. Only places near the reacting sites were searched.", "eV": {"r²SCAN+rVV10": -3.86, "HSE06-D3(BJ)": -3.73, "rev-vdW-DF2": -3.48, "RPBE": -2.99}, "agreement": "The slab's 3 methods with dispersion agree on the sign, and span 0.38 eV, or 10% of r²SCAN+rVV10's value. RPBE, without dispersion, has the same sign as r²SCAN+rVV10.", "zero_point_term_to_add_eV": {"r²SCAN+rVV10": 0.14}}, {"quantity": "reaction energy", "definition": "The energy of the path's end less that of the reactants apart. It's negative where the step releases energy. The product is the minimum in which this path ends, and may not be the lowest.", "eV": {"r²SCAN+rVV10": -3.11, "HSE06-D3(BJ)": -3.02, "rev-vdW-DF2": -2.66, "RPBE": -2.25}, "agreement": "The slab's 3 methods with dispersion agree on the sign, and span 0.45 eV, or 14% of r²SCAN+rVV10's value. RPBE, without dispersion, has the same sign as r²SCAN+rVV10.", "zero_point_term_to_add_eV": {"r²SCAN+rVV10": -0.04}}], "rate_constants": {"about": "log₁₀ of rates in s⁻¹ over one saddle at one site, by harmonic transition-state theory. Each takes its method's energies, and r²SCAN+rVV10's quantum vibrations of the atoms that the zero-point terms cover, with those under 50 cm⁻¹ raised to that. The spread is that of the methods with dispersion. It isn't the whole error, since tunnelling, other paths, anharmonic motion and the other atoms' entropy are left out. None is given where a barrier is too low for the theory, or from a molecule that the method binds by under 3kT. They haven't been checked against measurements, and aren't rates of growth or etching.", "tables": [{"of": "From the path's start over saddle 1. The molecule can desorb instead, so this doesn't rank gases by how readily they react.", "rates": [{"celsius": 400, "log10_per_second": {"r²SCAN+rVV10": 3.6, "HSE06-D3(BJ)": 3.1, "rev-vdW-DF2": 4.1, "RPBE": 4.1}, "spread_in_decades": 1.0}, {"celsius": 550, "log10_per_second": {"r²SCAN+rVV10": 5.4, "HSE06-D3(BJ)": 5.0, "rev-vdW-DF2": 5.8, "RPBE": 5.8}, "spread_in_decades": 0.8}, {"celsius": 700, "log10_per_second": {"r²SCAN+rVV10": 6.7, "HSE06-D3(BJ)": 6.3, "rev-vdW-DF2": 7.0, "RPBE": 7.0}, "spread_in_decades": 0.7}]}, {"of": "Backwards from intermediate 1 over saddle 1.", "rates": [{"celsius": 400, "log10_per_second": {"r²SCAN+rVV10": 6.4, "HSE06-D3(BJ)": 5.5, "rev-vdW-DF2": 7.6, "RPBE": 7.0}, "spread_in_decades": 2.1}, {"celsius": 550, "log10_per_second": {"r²SCAN+rVV10": 7.5, "HSE06-D3(BJ)": 6.7, "rev-vdW-DF2": 8.4, "RPBE": 7.9}, "spread_in_decades": 1.7}, {"celsius": 700, "log10_per_second": {"r²SCAN+rVV10": 8.2, "HSE06-D3(BJ)": 7.6, "rev-vdW-DF2": 9.0, "RPBE": 8.6}, "spread_in_decades": 1.4}]}]}, "notes": ["In HSE06-D3(BJ) the total moment of the path's start doesn't fit the number of electrons, since levels are partly filled over the k-points. A state with a gap may lie lower in that method."], "states": {"about": "All of these are r²SCAN+rVV10's, unless a key names another method. An atom's number is its place in the cell, and a bonded neighbour is any atom within about 1.3 times the sum of the covalent radii, which at a saddle can be a mere contact. Energies count from the surface before the step, with any arriving gas far away. An imaginary wavenumber is from DFT's curvature along a direction that the optimiser's model gave, so its size is a lower limit. Stiff vibrations are the harmonic ones above 1300 cm⁻¹, of the atoms around the reacting bonds alone. Atoms' moments are Hirshfeld's. A slab's gap and edges are those of the whole thin slab at its k-points, surface states and underside included, so they aren't the material's own. Those points omit Γ, so they can overstate even the slab's gap, and serve only to compare states. Where a molecule has no bound empty level, its LUMO is a state of its box. The dipole is the whole cell's, and is positive where its positive end is on top.", "in_order": [{"state": "the surface before the step", "is": "a minimum", "lengths_Å": {"N126–H128": 1.02}, "stiff_vibrations_per_cm": [1536, 3425, 3518], "bonded_neighbours_Å": {"N126": "H128 1.02, H127 1.02, In6 2.28, In1 2.28", "H128": "N126 1.02"}, "bader_charges_e": {"N126": -1.27, "H128": 0.39}, "gap_eV": {"r²SCAN+rVV10": 1.36, "HSE06-D3(BJ)": 1.98}, "band_edges_from_the_vacuum_eV": {"r²SCAN+rVV10": {"highest_filled": -6.23, "lowest_empty": -4.87}, "HSE06-D3(BJ)": {"highest_filled": -6.67, "lowest_empty": -4.68}}, "dipole_e_Å": 1.06}, {"state": "the arriving gas", "is": "a molecule of AlCH₃", "stiff_vibrations_per_cm": [1418, 1418, 2980, 3055, 3056], "bonded_neighbours_Å": {"Al129": "C130 1.98"}, "bader_charges_e": {"Al129": 0.81}, "homo_lumo_gap_eV": {"r²SCAN+rVV10": 2.89, "HSE06-D3(BJ)": 3.46}}, {"state": "the path's start", "is": "a minimum", "energy_eV": -3.86, "lengths_Å": {"Al129–N126": 1.9, "Al129–H128": 2.48, "N126–H128": 1.02}, "stiff_vibrations_per_cm": [1442, 1451, 1559, 3020, 3092, 3103, 3416, 3491], "bonded_neighbours_Å": {"N126": "H128 1.02, H127 1.02, Al129 1.90, In1 2.26", "H128": "N126 1.02", "Al129": "H123 1.69, H125 1.70, N126 1.90, C130 1.94"}, "bader_charges_e": {"N126": -1.49, "H128": 0.39, "Al129": 2.38, "sum over the atoms from the gas": 1.64}, "moments_muB": {"cell": 1.0, "In6": 0.47}, "gap_eV": {"r²SCAN+rVV10": 0.0, "HSE06-D3(BJ)": 0.0}, "dipole_e_Å": 1.6, "other_bonds_since_the_reactants": "H123–Al129 and H125–Al129 formed, and In6–N126 parted"}, {"state": "saddle 1", "is": "a saddle", "energy_eV": -2.38, "lengths_Å": {"Al129–N126": 1.82, "Al129–H128": 2.88, "N126–H128": 1.68}, "angles_deg": {"H128–N126–Al129": 111, "N126–H128–Al129": 36}, "imaginary_wavenumber_per_cm": 1030, "stiff_vibrations_per_cm": [1442, 1448, 3018, 3095, 3107, 3500], "bonded_neighbours_Å": {"N126": "H127 1.02, Al129 1.82, In1 2.14", "H128": "In6 1.90", "Al129": "H125 1.74, H123 1.77, N126 1.82, C130 1.94"}, "bader_charges_e": {"N126": -1.59, "H128": -0.06, "Al129": 2.38, "sum over the atoms from the gas": 1.65}, "gap_eV": {"r²SCAN+rVV10": 0.44, "HSE06-D3(BJ)": 0.75}, "dipole_e_Å": 1.18, "other_bonds_since_the_reactants": "In6–H128, H123–Al129 and H125–Al129 formed, and In6–N126 parted"}, {"state": "intermediate 1", "is": "a minimum", "energy_eV": -3.19, "lengths_Å": {"Al129–N126": 1.77, "Al129–H128": 4.35, "N126–H128": 3.68}, "stiff_vibrations_per_cm": [1441, 1447, 1773, 3013, 3094, 3105, 3552], "bonded_neighbours_Å": {"N126": "H127 1.01, Al129 1.77, In1 2.07", "H128": "In6 1.73", "Al129": "N126 1.77, H123 1.79, H125 1.79, C130 1.94"}, "bader_charges_e": {"N126": -1.74, "H128": -0.34, "Al129": 2.38, "sum over the atoms from the gas": 1.65}, "gap_eV": {"r²SCAN+rVV10": 1.05, "HSE06-D3(BJ)": 1.76}, "dipole_e_Å": 0.99, "other_bonds_since_the_reactants": "In6–H128, H123–Al129 and H125–Al129 formed, and In6–N126 parted"}, {"state": "saddle 2", "is": "a saddle", "energy_eV": -2.77, "lengths_Å": {"Al129–N126": 1.74, "Al129–H128": 3.04, "N126–H128": 3.38}, "angles_deg": {"H128–N126–Al129": 64, "N126–H128–Al129": 31}, "imaginary_wavenumber_per_cm": 49, "stiff_vibrations_per_cm": [1441, 1444, 1682, 3024, 3103, 3112, 3541], "bonded_neighbours_Å": {"N126": "H127 1.01, Al129 1.74, In1 2.09", "H128": "In6 1.75", "Al129": "H125 1.69, N126 1.74, C130 1.93"}, "bader_charges_e": {"N126": -1.76, "H128": -0.39, "Al129": 2.35, "sum over the atoms from the gas": 1.63}, "gap_eV": {"r²SCAN+rVV10": 1.36, "HSE06-D3(BJ)": 1.98}, "dipole_e_Å": 1.2, "other_bonds_since_the_reactants": "In6–H128 and H125–Al129 formed, and In6–N126 parted"}, {"state": "the path's end", "is": "a minimum", "energy_eV": -3.11, "lengths_Å": {"Al129–N126": 1.77, "Al129–H128": 1.79, "N126–H128": 2.82}, "stiff_vibrations_per_cm": [1441, 1445, 1499, 3022, 3097, 3107, 3554], "bonded_neighbours_Å": {"N126": "H127 1.01, Al129 1.77, In1 2.07", "H128": "Al129 1.79, In6 1.89", "Al129": "N126 1.77, H128 1.79, H125 1.80, C130 1.94"}, "bader_charges_e": {"N126": -1.74, "H128": -0.62, "Al129": 2.38, "sum over the atoms from the gas": 1.65}, "gap_eV": {"r²SCAN+rVV10": 1.04, "HSE06-D3(BJ)": 1.77}, "dipole_e_Å": 1.01, "other_bonds_since_the_reactants": "In6–H128 and H125–Al129 formed, and In6–N126 parted"}]}, "structures": {"about": "Positions in Å of the reacting groups and the atoms that hold them, with the vacuum along +z. The slab is periodic in its plane, so two bonded atoms may be printed a cell apart. The minima and saddles are r²SCAN+rVV10's.", "the path's start": "In1 4.10 0.00 17.13; In6 4.08 3.53 17.40; H123 1.17 -1.36 19.01; H125 1.20 1.29 19.03; N126 3.68 -0.10 19.35; H127 4.12 -0.96 19.67; H128 4.22 0.65 19.78; Al129 1.84 -0.05 19.84; C130 1.39 -0.03 21.72; H131 0.31 -0.01 21.87; H132 1.77 -0.92 22.23; H133 1.81 0.84 22.23", "saddle 1": "In1 4.12 0.05 17.22; In6 4.07 3.45 17.52; H123 1.23 -1.24 19.02; H125 0.94 1.35 18.99; N126 3.59 0.56 19.23; H127 4.35 0.45 19.88; H128 3.75 2.20 18.92; Al129 1.91 0.18 19.83; C130 1.37 0.10 21.69; H131 0.29 -0.03 21.80; H132 1.85 -0.74 22.20; H133 1.65 1.01 22.21", "saddle 2": "In1 4.09 -0.01 17.25; In6 4.08 3.51 17.38; H123 0.92 -1.58 19.12; H125 1.35 1.62 19.01; N126 3.77 0.12 19.31; H127 4.52 -0.27 19.87; H128 3.89 3.49 19.12; Al129 2.47 0.98 20.09; C130 1.96 1.34 21.92; H131 0.88 1.21 22.06; H132 2.48 0.69 22.62; H133 2.19 2.38 22.19", "the path's end": "In1 4.10 -0.02 17.31; In6 4.06 3.48 17.20; H123 0.94 -1.74 19.13; H125 1.43 1.93 19.01; N126 3.88 0.40 19.33; H127 4.08 -0.38 19.94; H128 3.70 3.20 19.03; Al129 2.99 1.81 19.91; C130 2.50 2.39 21.70; H131 1.82 1.66 22.15; H132 3.38 2.47 22.35; H133 2.00 3.35 21.69"}, "notes_on_the_results": {"doubts": ["As relaxed, the surface differs from the surface as it was built and described: it has gained 1 In–N bond.", "In the path's start the surface's own atoms have moments of 0.9 μB in all, where they had almost none. So an electron has already passed, or a bond has opened, and any value that counts from that state isn't from the unreacted gas.", "A lower electronic state turned up at the path's start, and was relaxed there. The path itself was followed in a higher one.", "In the path's start the total moment doesn't fit the number of electrons, since levels are partly filled. That is no true spin state of one reacting site.", "The program warned of the electronic state or energy of the path's start (changed spin)."]}, "run_times": ["relaxations with the learned potential PET-MAD and D3(BJ) (128 atoms): 89 s on 8 vCPUs (Intel Xeon).", "search for the step's paths with the learned potential PET-MAD and D3(BJ) (133 atoms): 2,009 s on 16 vCPUs (Intel Xeon).", "r²SCAN+rVV10 relaxation in our DFT code, with the learned potential PET-MAD choosing the steps, 5 runs (128 to 133 atoms): 77 to 1,552 s each on 16 vCPUs (AMD EPYC, Intel Xeon).", "r²SCAN+rVV10 single point in our DFT code, with a search for lower electronic states, 10 runs (128 to 133 atoms): 172 to 2,004 s each on 16 vCPUs (AMD EPYC, Intel Xeon).", "r²SCAN+rVV10 relaxation of a molecule in our DFT code, with the learned potential PET-MAD choosing the steps (5 atoms): 22 s on 8 vCPUs (AMD EPYC).", "r²SCAN+rVV10 single point of a molecule in our DFT code, with a search for lower electronic states (5 atoms): 33 s on 8 vCPUs (AMD EPYC).", "r²SCAN+rVV10 search for saddles and their ends in our DFT code, with the learned potential PET-MAD choosing the steps (133 atoms): 4,091 s on 16 vCPUs (Intel Xeon).", "rev-vdW-DF2 single point of a molecule in our DFT code, with a search for lower electronic states (5 atoms): 14 s on 8 vCPUs (AMD EPYC).", "RPBE single point of a molecule in our DFT code, with a search for lower electronic states (5 atoms): 26 s on 8 vCPUs (Intel Xeon).", "HSE06-D3(BJ) single point of a molecule in our DFT code, with a search for lower electronic states (5 atoms): 14 s on 8 vCPUs (AMD EPYC).", "rev-vdW-DF2 single point in our DFT code, with a search for lower electronic states, 2 runs (128 to 133 atoms): 114 to 483 s each on 16 vCPUs (AMD EPYC, Intel Xeon).", "RPBE single point in our DFT code, with a search for lower electronic states, 2 runs (128 to 133 atoms): 132 to 467 s each on 16 vCPUs (AMD EPYC, Intel Xeon).", "HSE06-D3(BJ) single point in our DFT code, with a search for lower electronic states (128 atoms): 29 s on one H200.", "rev-vdW-DF2 single points on 4 structures in our DFT code, with a search for lower electronic states (133 atoms): 1,155 s on 16 vCPUs (AMD EPYC).", "RPBE single points on 4 structures in our DFT code, with a search for lower electronic states (133 atoms): 1,664 s on 16 vCPUs (AMD EPYC).", "HSE06-D3(BJ) single points on 4 structures in our DFT code, with a search for lower electronic states (133 atoms): 207 s on one H100.", "r²SCAN+rVV10 force constants by finite differences in our DFT code, 6 runs (128 to 133 atoms): 587 to 3,528 s each on 16 vCPUs (AMD EPYC, AMD EPYC 9755, Intel Xeon).", "r²SCAN+rVV10 force constants by finite differences in our DFT code (5 atoms): 126 s on 8 vCPUs (Intel Xeon).", "HSE06-D3(BJ) single point in our DFT code, with a search for lower electronic states (133 atoms): 33 s on one H100."]}